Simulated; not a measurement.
{"formula": "K2ThGeTe4", "space_group": "P2/m", "property": "orbital make-up of the electronic states", "method": {"name": "r²SCAN+rVV10, with Löwdin's projections of the states", "program": "our DFT code", "known_error": "In our tests on 61 crystals, our DFT code and VASP agreed within 0.05 eV on a centre and 1 point on a share nine times in ten, but another choice of orbitals often changes a share by 10 to 60% of itself, and typically moves a centre by 0.1 eV, or by 0.3 for an early metal's d and 0.7 for a metal's p."}, "notes": ["Our DFT code projects the states on free atoms' orbitals, made orthogonal by Löwdin's method, and our own script averages over energy, so counts and shares are approximate.", "A shell's centre is the mean energy of the middle 80% of its filled states, over all its element's atoms, and its marks are the means around their 10% and 90% points. Its count includes its share of the bonds, so a formally empty shell has one too.", "Energies are from the valence-band top, and states are counted down to −12 eV, or −17 for K 3p, Th 6d, Ge 4s, Ge 4p, Te 5s and Te 5p. A shell may have gaps between its marks, so its centre is a mean and needn't be a level. Weight in a distant band can pull a mark far out, and the centre too.", "The shares of the highest filled and the lowest empty state are means over any states that are degenerate with them. Those within 0.3 eV can differ, since a flatter band nearby can outweigh that state.", "In reality the 5f states of Th are much changed by spin–orbit coupling and by correlation, which are left out, so their figures are only a rough guide.", "The rest of the states lies in shells that aren't named, such as most elements' outer s, or in no orbital, as between the atoms. Most metals' empty p shells aren't projected on, so their neighbours' counts and shares take in part of that weight.", "The d shell of Th is wide enough to take in part of the neighbours' states, so its weight in the filled states can be too high.", "The f shell of Th is empty in the free atom, so its count is mixed in from other states, and its weight in the filled states depends much on the projection.", "r²SCAN puts the empty f levels of Th too low, so their share of the lowest empty states can be too high.", "These states are calculated without spin–orbit coupling, which would split Te 5p, Th 5f and Th 6d.", "The remaining notes are on the crystal's structure and ground state.", "The gap in r²SCAN+rVV10 is typically 20 to 30% too narrow, by our tests."], "values": {"filled_shells": {"K 3p": {"electrons_per_atom": 6.0, "centre_eV": -13.78, "lower_mark_eV": -13.9, "upper_mark_eV": -13.7}, "Th 6d": {"electrons_per_atom": 2.4, "centre_eV": null, "lower_mark_eV": null, "upper_mark_eV": -0.8}, "Th 5f": {"electrons_per_atom": 0.6, "centre_eV": -1.0, "lower_mark_eV": -3.5, "upper_mark_eV": -0.3}, "Ge 4s": {"electrons_per_atom": 1.9, "centre_eV": -6.47, "lower_mark_eV": -9.9, "upper_mark_eV": -0.4}, "Ge 4p": {"electrons_per_atom": 2.0, "centre_eV": null, "lower_mark_eV": null, "upper_mark_eV": -1.3}, "Te 5s": {"electrons_per_atom": 1.7, "centre_eV": -10.13, "lower_mark_eV": -10.8, "upper_mark_eV": -8.5}, "Te 5p": {"electrons_per_atom": 4.6, "centre_eV": -1.59, "lower_mark_eV": -3.1, "upper_mark_eV": -0.5}}, "shares_within_0.3_eV_of_the_valence_band_top_percent": {"Te 5p": 70, "Ge 4s": 15, "Th 6d": 7, "Th 5f": 4, "Ge 4p": 1, "the rest": 3}, "shares_within_0.3_eV_of_the_conduction_band_bottom_percent": {"Th 6d": 72, "Te 5p": 8, "Th 5f": 6, "Te 5s": 1, "the rest": 13}, "shares_of_the_highest_filled_state_percent": {"Te 5p": 70, "Ge 4s": 20, "Th 5f": 7, "the rest": 4}, "shares_of_the_lowest_empty_state_percent": {"Th 6d": 77, "Te 5p": 7, "the rest": 16}}, "structure": {"cell": {"a": 7.804, "b": 4.526, "c": 8.426, "beta": 107.7}, "sites": [["K", "1a", 0, 0, 0], ["K", "1e", 0.5, 0.5, 0], ["Th", "1f", 0, 0.5, 0.5], ["Ge", "1g", 0.5, 0, 0.5], ["Te", "2m", 0.2457, 0, 0.7119], ["Te", "2n", 0.2695, 0.5, 0.2953]], "relaxed_in": "r²SCAN+rVV10", "starting_structure": "a calculated one from the Alexandria database"}, "ground_state": {"method": "r²SCAN+rVV10", "program": "our DFT code", "energy_above_hull_meV_per_atom": 55, "magnetic_order": "none"}, "notes_on_the_results": {"notes": ["Part of Th 6d lies far down, among the s bands, which pull its lower mark down to −9.3 eV, and can pull its centre too, which comes out at −2.65 eV, so neither is given as a value.", "Part of Ge 4p lies far down, among the s bands, which pull its lower mark down to −8.9 eV, and can pull its centre too, which comes out at −3.01 eV, so neither is given as a value.", "The highest energy at which K 3p holds most of the states is −13.68 eV, and the next band begins 2.45 eV above that."]}, "run_times": {"this_property": ["Our DFT code, r²SCAN+rVV10 single point with density of states (8 atoms, 72 k-points, 672-point k-mesh for the density of states): 47 s on 16 vCPUs (Intel Xeon)."]}}